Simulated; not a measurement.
{"formula": "TiV2Ga", "space_group": "Cmcm", "property": "Bader charges", "method": {"name": "r²SCAN, with Bader's analysis of the density", "program": "our DFT code", "known_error": "In our tests on over 100 crystals, our DFT code's and VASP's mean charges of an element differed by 0.01 e in the median, and by about 0.3 e at most, in perchlorates, where our DFT code's match a calculation with all the electrons."}, "notes": ["Sites are numbered by element in the order of the structure's list, and are given only where an element's atoms differ by 0.05 e or more.", "A Bader charge is not an oxidation state: in a salt it's usually smaller, and in an alloy it also counts how the atoms share the space.", "Our own script averages the atoms' charges, and gives any maximum of the density on a bond between two like atoms of a non-metal or metalloid to those atoms.", "Electrons between the atoms, as in an electride, count as an atom's unless the density has a maximum there."], "caution": "The crystal's structure or ground state is in some doubt; see the notes after the results.", "structure": {"cell": {"a": 3.165, "b": 18.548, "c": 4.027}, "sites": [["Ti", "4c", 0, 0.1948, 0.25], ["V", "4c", 0, 0.5618, 0.25], ["V", "4c", 0, 0.9504, 0.25], ["Ga", "4c", 0, 0.3394, 0.25]], "relaxed_in": "r²SCAN", "starting_structure": "a calculated one from the Alexandria database"}, "values": {"mean_charges_e": {"Ti": 1.19, "V": 0.18, "Ga": -1.55}, "charges_of_unlike_sites_e": {"V1": 0.24, "V2": 0.11}, "mean_basin_volumes_Å3": {"Ti": 11.9, "V": 13.1, "Ga": 21.0}}, "ground_state": {"method": "r²SCAN", "program": "our DFT code", "energy_above_hull_meV_per_atom": 53, "magnetic_order": "antiferromagnetic"}, "repeats": [{"of": "Bader's analysis", "report": ["The program critic2 divided VASP's r²SCAN density of our DFT code's structure among the atoms by Bader's method.", "Bader charges, in e, as each element's mean: Ti +1.16, V +0.17 and Ga −1.50.", "Where an element's atoms differ, their charges by site are: V1 +0.22 and V2 +0.12."]}], "notes_on_the_results": {"notes": ["The remaining notes are on the crystal's structure and ground state.", "DFT often gives a metal weak moments that the real one lacks, so this one's may not be real.", "In its magnetic order, a distortion shifts atoms by up to 0.01 Å, which is averaged out in the structure that is given."]}, "run_times": {"this_property": ["Our DFT code, r²SCAN single point with Bader charges (16 atoms, 400 k-points, spin-polarised): 2.2 min on 16 vCPUs (AMD EPYC)."]}}